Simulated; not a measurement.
{"formula": "K2NbOF5", "space_group": "I4", "property": "orbital make-up of the electronic states", "method": {"name": "r²SCAN, with Löwdin's projections of the states", "program": "our DFT code", "known_error": "In our tests on 61 crystals, our DFT code and VASP agreed within 0.05 eV on a centre and 1 point on a share nine times in ten, but another choice of orbitals often changes a share by 10 to 60% of itself, and typically moves a centre by 0.1 eV, or by 0.3 for an early metal's d and 0.7 for a metal's p."}, "notes": ["Our DFT code projects the states on free atoms' orbitals, made orthogonal by Löwdin's method, and our own script averages over energy, so counts and shares are approximate.", "A shell's centre is the mean energy of the middle 80% of its filled states, over all its element's atoms, and its marks are the means around their 10% and 90% points. Its count includes its share of the bonds, so a formally empty shell has one too.", "What a shell has below the lowest energy that is counted, as in the 2s bands of N, O and F, is left out, so its count can be short.", "Energies are from the valence-band top, and states are counted down to −12 eV, or −17 for K 3p. A shell may have gaps between its marks, so its centre is a mean and needn't be a level. Weight in a distant band can pull a mark far out, and the centre too.", "The shares of the highest filled and the lowest empty state are means over any states that are degenerate with them. Those within 0.3 eV can differ, since a flatter band nearby can outweigh that state.", "The rest of the states lies in shells that aren't named, such as most elements' outer s, or in no orbital, as between the atoms. Most metals' empty p shells aren't projected on, so their neighbours' counts and shares take in part of that weight.", "The remaining notes are on the crystal's structure and ground state.", "In a wide-gap oxide of Ti, V, Nb, Ta, Mo or W, the gap in r²SCAN is typically 0 to 15% below the measured edge of absorption, by our tests."], "structure": {"cell": {"a": 5.787, "c": 9.37}, "sites": [["K", "4b", 0, 0.5, 0], ["Nb", "2a", 0, 0, 0.2375], ["O", "2a", 0, 0, 0.0494], ["F", "2a", 0, 0, 0.4614], ["F", "8c", 0.1532, 0.7027, 0.2591]], "relaxed_in": "r²SCAN", "starting_structure": "a calculated one from the Alexandria database"}, "values": {"filled_shells": {"K 3p": {"electrons_per_atom": 6.0, "centre_eV": -10.04, "lower_mark_eV": -10.1, "upper_mark_eV": -10.0}, "Nb 4d": {"electrons_per_atom": 2.4, "centre_eV": -3.02, "lower_mark_eV": -3.9, "upper_mark_eV": -0.5}, "O 2p": {"electrons_per_atom": 4.8, "centre_eV": -0.35, "lower_mark_eV": -2.3, "upper_mark_eV": 0.0}, "F 2p": {"electrons_per_atom": 5.6, "centre_eV": -2.08, "lower_mark_eV": -3.6, "upper_mark_eV": -0.8}}, "shares_within_0.3_eV_of_the_valence_band_top_percent": {"O 2p": 64, "F 2p": 27, "Nb 4d": 6, "the rest": 3}, "shares_within_0.3_eV_of_the_conduction_band_bottom_percent": {"Nb 4d": 75, "F 2p": 21, "the rest": 5}, "shares_of_the_highest_filled_state_percent": {"O 2p": 61, "F 2p": 31, "Nb 4d": 3, "the rest": 5}, "shares_of_the_lowest_empty_state_percent": {"Nb 4d": 75, "F 2p": 20, "the rest": 6}}, "ground_state": {"method": "r²SCAN", "program": "our DFT code", "energy_above_hull_meV_per_atom": 48, "magnetic_order": "none"}, "notes_on_the_results": {"notes": ["The highest energy at which K 3p holds most of the states is −9.97 eV, and the next band begins 5.90 eV above that.", "The remaining notes are on the crystal's structure and ground state.", "The crystal's relaxation began in space group P1 with 9 atoms in the primitive cell, and ended within 0.03 Å of the higher symmetry of space group I4."]}, "run_times": {"this_property": ["Our DFT code, r²SCAN single point with density of states (9 atoms, 150 k-points, 1,452-point k-mesh for the density of states): 68 s on 16 vCPUs (Intel Xeon)."]}}